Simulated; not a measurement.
{"formula": "C5H5CdIN6O", "space_group": "P2_1/c", "property": "effective masses", "method": {"name": "r²SCAN+rVV10 without spin–orbit coupling or phonons, as the bare bands' conductivity masses, averaged over each edge's carriers at 300 K", "program": "The DFT code and BoltzTraP2 26.3.1"}, "notes": ["The layers lie in the bc plane.", "A carrier's mass is the harmonic mean over directions.", "The distance to the next band is the least at one k-point, among the states within 0.1 eV of the edge.", "A density-of-states mass gives the effective density of states at 300 K, and can lie under the conductivity mass where a band isn't parabolic.", "Spin–orbit coupling on its heavy atoms can change the masses markedly.", "Values are capped at 50 mₑ. A heavier mass is only rough, and the interpolation's noise can make it far too light.", "The remaining notes are on the crystal's structure and ground state.", "The gap in r²SCAN+rVV10 is typically 20 to 30% too narrow, by our tests.", "With spin–orbit coupling a gap in r²SCAN+rVV10 is usually too narrow, so it needn't be nearer the real one than the gap without."], "caution": "Some of these results are doubtful; see the notes after them.", "values": {"electron_mass_mₑ": 8.5, "electron_masses_by_direction_mₑ": {"along b": 3.5, "at 10° from the normal to the ab plane": 18, "at 10° from a": "over 50"}, "electron_mass_within_layers_mₑ": 6.1, "electron_density_of_states_mass_mₑ": 8.8, "effective_density_of_conduction_states_at_300_K_per_cm3": 6.5e+20, "conduction_bottom_at": "Γ", "distance_to_the_next_conduction_band_eV": 0.0, "hole_mass_mₑ": 18, "hole_masses_by_direction_mₑ": {"along b": 6.5, "at 9° from the normal to the bc plane": "over 50", "at 9° from c": "over 50"}, "hole_mass_within_layers_mₑ": 13, "hole_density_of_states_mass_mₑ": 13, "effective_density_of_valence_states_at_300_K_per_cm3": 1.2e+21, "valence_top_at": "Γ", "distance_to_the_next_valence_band_eV": 0.0}, "structure": {"cell": {"a": 7.173, "b": 10.095, "c": 15.936, "beta": 112.76}, "sites": [["Cd", "4e", 0.2431, 0.0555, 0.1474], ["C", "4e", 0.0912, 0.745, 0.3234], ["C", "4e", 0.09, 0.1705, 0.8483], ["C", "4e", 0.1794, 0.659, 0.7878], ["C", "4e", 0.1835, 0.239, 0.3114], ["C", "4e", 0.1954, 0.689, 0.4133], ["O", "4e", 0.283, 0.2509, 0.0774], ["N", "4e", 0.0888, 0.618, 0.7023], ["N", "4e", 0.0931, 0.1973, 0.2262], ["N", "4e", 0.1098, 0.6046, 0.4518], ["N", "4e", 0.2578, 0.573, 0.5307], ["N", "4e", 0.3901, 0.709, 0.4664], ["N", "4e", 0.4253, 0.6349, 0.5395], ["H", "4e", 0.1613, 0.1394, 0.9185], ["H", "4e", 0.2982, 0.1696, 0.6141], ["H", "4e", 0.325, 0.6156, 0.8282], ["H", "4e", 0.3337, 0.2014, 0.3506], ["H", "4e", 0.4042, 0.2472, 0.0619], ["I", "4e", 0.3667, 0.5428, 0.2132]], "relaxed_in": "r²SCAN+rVV10", "starting_structure": "a measured one from the Crystallography Open Database"}, "ground_state": {"method": "r²SCAN+rVV10", "program": "dft", "energy_above_hull_meV_per_atom": 234, "magnetic_order": "none"}, "notes_on_the_results": {"notes": ["Electrons, whose edge lies at Γ: 3.54 mₑ along b, 18.0 at 10° from the normal to the ab plane and 72 at 10° from a, with a harmonic mean of 8.53. Within the layers the mass runs from 3.54 mₑ along b to 23.0 along c, with a harmonic mean of 6.14. Their density-of-states mass, with all bands and valleys, is 8.79 mₑ. At the edge's own wavevector, the next band lies 0.06 eV higher. Among the states within 0.1 eV of the edge, that vertical distance falls to zero.", "Holes, whose edge lies at Γ: 6.48 mₑ along b, 86 at 9° from the normal to the bc plane and 270 at 9° from c, with a harmonic mean of 17.7. Within the layers the mass runs from 6.48 mₑ along b to 260 along c, with a harmonic mean of 12.6, or 11.5 with the heavier counted as 50. Their density-of-states mass, with all bands and valleys, is 12.9 mₑ. At the edge's own wavevector, the next band lies 0.01 eV lower. Among the states within 0.1 eV of the edge, that vertical distance falls to zero.", "The remaining notes are on the crystal's structure and ground state.", "The ground state's band edges weren't searched for again with spin–orbit coupling, so its gap with that may be too wide."], "on_the_method": {"known_error": "We have no test on bands as narrow as its electrons' and holes', whose masses depend strongly on the functional, and whose real carriers often hop as small polarons."}}, "run_times": {"this_property": ["r²SCAN+rVV10 single point with band energies, 6 runs (76 atoms, 12 k-points): from 12 s (bands at 1 k-point) to 2.6 min (bands at 320 k-points) on 16 vCPUs (AMD EPYC), summing to 8.6 min.", "BoltzTraP2, band interpolation and Boltzmann transport (76 atoms, 14 bands, 297 irreducible k-points): 4 s on 4 vCPUs (AMD EPYC).", "Together these used 2.3 vCPU-hours."]}}